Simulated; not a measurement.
{"property": "migration barrier, by several methods", "host": "GaN", "host_structure": "wurtzite", "defect": "interstitial As", "charge": -1, "unpaired_electrons": 0, "definition": "The highest point of the lowest path that was found on which the guest can travel without end in at least one direction, counted from the defect's lowest form (a form is a relaxed local minimum), at a fixed charge and spin. As for diffusion in equilibrium, the path needn't pass through that form, though a guest that starts there has to get out of it first. The guest may take a host atom's site while that atom stays beside it (within 3.3 Å for the lowest form, unless the path has a lower one, and about 4.7 Å on the way, or 0.3 Å more in the larger cell). It leaves out the energy to form the defect, and any trapping at others. That path is r²SCAN's, for travel within the (0 0 1) plane. A rough first look in r²SCAN tried the charges +5, +3, +1 and −1. This one was taken as the lowest of those over part of the gap. It needn't be the stable one at a given Fermi level.", "in_every_method": "The structures are r²SCAN's, in fixed supercells on the host's r²SCAN lattice, and the other methods' values are at those. A method shares the doubts of those that it builds on. There is no zero-point, thermal or spin–orbit term, and the two functionals have no added dispersion term. The values are for supercells with no spin polarisation, and a state with opposite moments on two parts of the defect can be lower. A charged cell has a uniform background, and no correction, which would nearly cancel in a barrier.", "check_against_measurements": "Only the two functionals were set against measurements of anything like this defect. The search can miss a lower form or path, which no later method would mend, and a measured barrier can include trapping or be along a harder direction.", "methods": [{"method": "r²SCAN", "program": "dft", "how": "Plane-wave PAW DFT, on the host's r²SCAN lattice, with the supercell fixed and all atoms free. Forms were relaxed from many starts and joined by climbing-image elastic bands, in r²SCAN at 420 eV, in 96 sites with one mean-value k-point. The search then went on from its low forms and hops in 300 sites with one mean-value k-point. In all it took 184 relaxations and 145 bands in r²SCAN. r²SCAN's barrier is from single points on the deciding structures, at 520 eV with 2×2×2 k-points. Those runs were made earlier, and aren't among the times below.", "known_error": "It missed 10 loosely measured barriers of interstitials, most in nitrides, by 0.43 eV on average (at worst 1.15 too low).", "doubts": ["Some of these results are doubtful; see the notes after them."], "barrier_eV": 1.74, "notes_on_the_results": {"doubts": ["In r²SCAN a form with the displaced host atom further from the guest, or the host further rearranged, lies up to 0.3 eV below the lowest compact form. It isn't the zero here, so the barrier may be too low by that much, or the defect may break up before it travels."]}}, {"method": "HSE06", "program": "dft", "how": "r²SCAN's value, plus the change from r²SCAN to HSE06 in self-consistent single points, in 96 sites at 520 eV with one mean-value k-point.", "known_error": "With its own structures it did about as well as r²SCAN on those.", "doubts": ["Some of these results are doubtful; see the notes after them."], "barrier_eV": 1.85, "notes_on_the_results": {"doubts": ["In earlier runs, with structures that HSE06 relaxed itself, its barrier was 1.95 eV, so r²SCAN's may not suit this or the later methods."]}}, {"method": "RPA+ on r²SCAN's orbitals", "program": "dft", "how": "r²SCAN's value, plus the change from r²SCAN to exact exchange with random-phase correlation and a local short-range correction, evaluated once on r²SCAN's orbitals. That is for the whole cell of 96 sites at 500 eV, without the cores' correlation, at the one k-point (½, ½, 0).", "known_error": "It wasn't checked on this sort of defect, and was no nearer than r²SCAN to other guests' measured barriers. Another k-point moved its change by up to 0.24 eV in a test with a small gap, and by 0.03 or less in four others.", "barrier_eV": 1.58, "each_run_with_its_scf": ["30.9 minutes on 32 vCPUs, with 28 GiB", "30.9 minutes on 32 vCPUs, with 28 GiB"]}, {"method": "RPA+ on HSE06's orbitals", "program": "dft", "how": "HSE06's value, plus the change from HSE06 to exact exchange with random-phase correlation and a local short-range correction, evaluated once on HSE06's orbitals. That is for the whole cell of 96 sites at 500 eV, without the cores' correlation, at the one k-point (½, ½, 0).", "known_error": "It wasn't checked on this sort of defect, and was no nearer than r²SCAN to other guests' measured barriers. Other k-points moved its change by up to 0.05 eV in five hops in Si and Ge.", "barrier_eV": 1.61, "each_run_with_its_scf": ["36.9 minutes on 32 vCPUs, with 35 GiB", "37.7 minutes on 32 vCPUs, with 36 GiB"]}, {"method": "CCSD(T) embedded in RPA+", "program": "dft", "how": "The value in RPA+ on HSE06's orbitals, plus the change when coupled cluster with singles, doubles and perturbative triples replaces it for a region around the defect, in the same cell and at the same k-point. It keeps about 8 to 11 virtual natural orbitals for each occupied one, with an MP2 correction for more. The rest of the crystal stays in RPA+.", "known_error": "It wasn't checked on this sort of defect, and was no nearer than r²SCAN to other guests' measured barriers. A larger region or more virtual orbitals moved it by up to 0.03 eV in five simple closed-shell hops.", "why_null": "It wasn't run, since a region of whole shells, with all the nearest neighbours of the atoms that change, would have over about 48 occupied orbitals, the limit that was set for these machines' memory.", "barrier_eV": null}], "structures": {"about": "r²SCAN's places in the smaller cell, in Å, of the atoms near the change, at the minimum and then at the saddle, where like atoms are paired by nearness. The saddle needn't lie beside the minimum, so the arrows needn't show a single hop, and an atom's periodic image may be nearer to the guest than the place that is shown.", "unit_cell_ang": [[3.183, 0.0, 0.0], [-1.591, 2.757, 0.0], [0.0, 0.0, 5.183]], "supercell_ang": [[0.0, 0.0, -10.367], [9.549, -5.513, 0.0], [-9.549, -5.513, 0.0]], "atoms": ["As 0.00 0.00 0.00 → 1.10 1.24 -0.02", "N -2.05 -1.18 -2.16 → 0.00 -0.59 -0.09", "N -1.10 -0.62 -3.05 → -1.59 -0.91 -2.54", "Ga -1.48 -0.86 -4.77 → -1.57 -0.90 -4.46", "Ga 0.29 0.17 -2.23 → 0.04 -0.02 -1.93", "Ga -1.64 -2.90 -1.75 → -1.55 -2.73 -1.83", "Ga -3.33 0.02 -1.75 → -3.14 0.01 -1.84", "Ga -1.84 -1.07 0.74 → -1.59 -1.00 0.74", "Ga 1.85 -1.03 0.79 → 1.72 -0.99 0.75", "Ga 0.04 2.12 0.79 → -0.45 2.15 1.12", "N 1.67 2.87 0.09 → 2.15 3.12 -0.08", "Ga 3.20 1.85 0.73 → 3.35 1.82 0.75", "Ga 1.67 2.85 -1.86 → 1.67 2.79 -1.93", "N 0.16 0.09 -5.29 → 0.03 0.01 -5.10", "N 3.32 0.01 0.09 → 3.43 -0.10 0.10", "N -1.63 -2.91 0.20 → -1.57 -2.84 0.11", "N 1.67 -2.81 0.09 → 1.69 -2.82 0.10", "N -3.22 -3.78 -2.48 → -3.14 -3.65 -2.49", "N -4.88 -0.90 -2.48 → -4.74 -0.90 -2.48", "N 0.13 2.04 -2.62 → -0.01 1.89 -2.60", "N -3.33 0.04 0.20 → -3.13 0.00 0.11", "N 1.83 -0.91 -2.62 → 1.67 -0.92 -2.54", "N -3.19 0.02 -5.14 → -3.16 0.03 -5.08", "N -1.57 -2.77 -5.14 → -1.56 -2.74 -5.09", "Ga 3.31 0.02 -1.86 → 3.23 0.02 -1.84", "Ga -4.73 -2.73 -1.86 → -4.74 -2.74 -1.84", "Ga 0.06 1.89 -4.55 → 0.01 1.88 -4.51", "Ga 0.04 -3.66 0.76 → 0.07 -3.64 0.73", "Ga 0.07 0.04 3.16 → 0.03 0.01 3.32", "Ga 1.67 -0.90 -4.55 → 1.64 -0.90 -4.47", "N -3.15 1.82 -2.46 → -3.16 1.85 -2.46", "N 0.01 -3.64 -2.47 → 0.04 -3.64 -2.48", "Ga 1.61 -2.69 -1.88 → 1.64 -2.73 -1.84", "N -1.60 -0.93 2.70 → -1.57 -0.90 2.70", "N 1.71 -0.94 2.71 → 1.63 -0.91 2.70", "N 0.04 1.95 2.71 → -0.09 1.93 2.94", "N -1.60 2.85 0.08 → -1.79 2.92 0.11"]}, "run_times": ["r²SCAN single point, in the DFT code, 2 runs (97 atoms): 13 to 14 s each on 16 vCPUs (AMD EPYC).", "HSE06 single point, in the DFT code, 2 runs (97 atoms): 52 to 68 s each on 16 vCPUs (AMD EPYC).", "RPA+ single point on r²SCAN's orbitals, in the DFT code, 2 runs (97 atoms): 1,853 to 1,856 s each on 32 vCPUs (AMD EPYC).", "RPA+ single point on HSE06's orbitals, in the DFT code, 2 runs (97 atoms): 2,214 to 2,262 s each on 32 vCPUs (AMD EPYC)."]}